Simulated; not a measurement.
{"formula": "HfTiN", "space_group": "P3m1", "property": "magnetic ground state among collinear orders", "method": {"name": "r²SCAN", "program": "dft", "known_error": "On metals with no moment on V to Ni or in an f shell in our tests, it told rightly whether a magnet has a net moment or is an antiferromagnet in 4 of 7, gave moments to 7 of 18 that have no magnetic order, and made weak magnets' moments several times too large. Its competing phases and elements may have used any of our builds. Put on one zero, their energies agreed within 0.13 meV per atom in nine of ten, but about one magnetic run in fifty ended in another state."}, "notes": ["The moments are spins alone, and a site's is that within a sphere whose radius is about 0.4 of its atom's shortest bond.", "The values with spin–orbit coupling rest on a further run, with no atom moved and the spins started along c. All the others leave it out."], "caution": "Some of these results are doubtful; see the notes after them.", "structure": {"cell": {"a": 3.122, "c": 4.969}, "sites": [["Hf", "1a", 0, 0, 0], ["Ti", "1b", "1/3", "2/3", 0.4912], ["N", "1c", "2/3", "1/3", 0.2644]], "relaxed_in": "r²SCAN", "starting_structure": "a calculated one from the Alexandria database"}, "values": {"magnetic_order": "ferromagnetic", "kind_of_order_is_decided_in_this_method": false, "net_moment_μB_per_formula_unit": 0.25, "magnetisation_T": 0.069, "site_moments_μB": {"Ti": 0.09}, "spin_polarisation_at_fermi_level_percent": -19, "with_spin_orbit": {"net_spin_moment_μB_per_formula_unit": 0.24}, "without_it_on_the_same_k_points": {"net_spin_moment_μB_per_formula_unit": 0.26}, "list_of_orders": [{"order": "no moments", "energy_meV_per_magnetic_atom": -0.1}, {"order": "parallel spins", "energy_meV_per_magnetic_atom": 0}]}, "ground_state": {"method": "r²SCAN", "program": "dft", "energy_above_hull_meV_per_atom": 65}, "notes_on_the_results": {"notes": ["By their coarse meshes of k-points, the list's energies can be several meV off.", "The polarisation is averaged over about 0.1 eV, and is negative since it favours the minority spin.", "Another structure of this formula, one from OQMD in space group Cmmm, lies 46 meV per atom below the crystal.", "The magnetic order is undecided, since the lowest states are too close to rank with confidence. The values are for one of them. DFT often gives a metal weak moments that the real one lacks, so this one's may not be real.", "This is the lowest state found from seven collinear starts. The list's distances and energies, per Ti, are from rougher runs with fewer k-points, on the structure relaxed from parallel spins. With the two compared states relaxed and with the full k-points, the best other state lies 0.2 meV per Ti higher."]}}